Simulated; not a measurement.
{"formula": "Sc4SbAsSe2", "space_group": "P2/m", "property": "optical response and colour of a metal", "method": {"name": "r²SCAN", "program": "dft", "known_error": "In our tests on 21 metals, its reflectance near 633 nm missed the measured one by 4 percentage points in the median, but by 19 to 28 in copper, TiN and AuAl₂, and in an earlier test by 38 in VN."}, "notes": ["The spectrum is that of independent particles, without local fields or spin–orbit coupling. The free electrons' damping isn't calculated, but taken as 0.1 eV. The transitions between bands are smeared by 0.1 eV, and their lifetimes, which would smooth peaks and dips, are left out.", "A reflectance is a flat surface's at normal incidence, and the colour is that of its mirror reflection in daylight. They and ε are means over polarisations. The film is free-standing and has that mean ε, and the sunlight is AM1.5G. The sphere is far smaller than the wavelength, and a value for a range is a mean over photon energy.", "The lowest plasmon is taken as the first energy at which ε₁ rises through zero with an ε₂ under 2, or under 5 if that zero is sharp. The strongest peak of energy loss can lie far higher. Over 8 eV ε₁ often grazes zero, so the plasmon can be many eV wide, and another zero could have counted. Its energy hasn't been tested against measurement."], "values": {"unscreened_plasma_energy_of_free_electrons_eV": 4.06, "least_unscreened_plasma_energy_over_polarisations_eV": 3.71, "polarisation_of_plasmon_and_onset": "in the direction in which the crystal conducts best", "lowest_plasmon_eV": 17.5, "interband_onset_eV": null, "reflectance_percent": {"450 nm": 33, "550 nm": 32, "633 nm": 32, "650 nm": 31}, "permittivity_at_633_nm": {"ε1": 5.7, "ε2": 7.8}, "interband_ε2": {"0.5 eV": 5.8, "0.75 eV": 7.8, "1 eV": 5.3, "1.25 eV": 5.0, "1.5 eV": 6.1, "2 eV": 7.7, "3 eV": 8.8, "5 eV": 8.3}, "colour_CIELAB": {"L*": 64, "a*": 0, "b*": -1, "C*": 1}, "sunlight_absorbed_by_an_opaque_piece_percent": 59, "daylight_through_a_10_nm_film_percent": 46, "width_of_hyperbolic_range_eV": 0.0, "absorption_of_a_small_sphere_in_water_um2_per_um3": {"400 to 700 nm": 14, "700 to 1350 nm": 13}, "mean_interband_ε2_from_800_to_2500_nm": 6.0}, "structure": {"cell": {"a": 6.826, "b": 3.935, "c": 6.857, "beta": 109.33}, "sites": [["Sc", "2m", 0.2433, 0, 0.7349], ["Sc", "2n", 0.2529, 0.5, 0.2656], ["Sb", "1a", 0, 0, 0], ["As", "1f", 0, 0.5, 0.5], ["Se", "1e", 0.5, 0.5, 0], ["Se", "1g", 0.5, 0, 0.5]], "relaxed_in": "r²SCAN", "starting_structure": "a calculated one from the Alexandria database"}, "ground_state": {"method": "r²SCAN", "program": "dft", "energy_above_hull_meV_per_atom": 40, "magnetic_order": "none"}, "notes_on_the_results": {"notes": ["The free electrons' plasma energy is 4.06 eV (4.3 along a, 4.2 along b and 3.7 perpendicular to the ab plane). The plasmon is given for light polarised in the direction in which the crystal conducts best. That polarisation's ε₁ first rises through zero at 1.26 eV, but with an ε₂ of 4.3 that is too damped to count as a plasmon. With such a loss a zero counts only if its width is under a fifth of its energy, and this one's width is 0.34 eV. The lowest zero that is sharp, or has little loss, is the plasmon at 17.50 eV.", "Up to 8 eV, the mean ε₂ of the transitions between bands has a local peak of 9.7 at 3.4 eV. For light polarised in the direction in which the crystal conducts best, the ε₂ of the transitions between bands is already over 1 at 0.3 eV, the lowest energy that is looked at, so no onset is given. A clear window, in which it stays under 1 just above the plasmon, is looked for only where the plasmon lies under 5 eV.", "At 633 nm, depending on the polarisation, the reflectance runs from 30 to 34%, a contrast of 3 points by the unrounded values.", "Between 0.5 and 5 eV, a small sphere of it in water absorbs with its most prominent peak at 1.16 eV, where its cross-section for each volume is 22 μm² per μm³ and ε is −3.1 + 4.3i for the polarisation that absorbs most. By 5 eV that cross-section has risen further, to 48. The sphere's plasmon needs ε₁ near −3.5 and a small ε₂.", "From 5.50 eV to 6.53 eV, ε₁ is negative for one polarisation and positive for another, and that is the widest of several such stretches. But to count as hyperbolic it has to be larger in size than ε₂ in both, and no such range is 0.05 eV wide. Within that stretch it comes nearest at 6.42 eV, where ε is −0.57 + 6.5i at 3° from c and 0.64 + 7.3i nearly perpendicular to the bc plane."]}, "run_times": {"this_property": ["r²SCAN single point with independent-particle optics (8 atoms, 336 k-points, 84-point k-mesh for the optics, 124 bands, k·p interpolation between the k-points): 91 s on 4 vCPUs (Intel Xeon)."]}}